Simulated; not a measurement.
{"formula": "LaIn2AlSe6", "space_group": "C2/c", "property": "Bader charges", "method": {"name": "r²SCAN+rVV10, with Bader's analysis of the density", "program": "our DFT code", "known_error": "In our tests on over 100 crystals, our DFT code's and VASP's mean charges of an element differed by 0.01 e in the median, and by about 0.3 e at most, in perchlorates, where our DFT code's match a calculation with all the electrons."}, "notes": ["Sites are numbered by element in the order of the structure's list, and are given only where an element's atoms differ by 0.05 e or more.", "A Bader charge is not an oxidation state: in a salt it's usually smaller, and in an alloy it also counts how the atoms share the space.", "Our own script averages the atoms' charges, and gives any maximum of the density on a bond between two like atoms of a non-metal or metalloid to those atoms.", "The remaining notes are on the crystal's structure and ground state.", "The gap in r²SCAN+rVV10 is typically 20 to 30% too narrow, by our tests."], "values": {"mean_charges_e": {"La": 1.9, "In": 1.18, "Al": 2.21, "Se": -1.08}, "charges_of_unlike_sites_e": {"Se1": -1.2, "Se2": -1.17, "Se3": -0.87}, "mean_basin_volumes_Å3": {"La": 22.2, "In": 21.0, "Al": 6.6, "Se": 35.3}}, "structure": {"cell": {"a": 13.681, "b": 11.774, "c": 7.642, "beta": 113.08}, "sites": [["La", "4e", 0, 0.1601, 0.25], ["In", "8f", 0.1767, 0.4403, 0.1927], ["Al", "4e", 0, 0.8214, 0.25], ["Se", "8f", 0.1117, 0.0554, 0.6519], ["Se", "8f", 0.132, 0.2425, 0.0378], ["Se", "8f", 0.1358, 0.3825, 0.4835]], "relaxed_in": "r²SCAN+rVV10", "starting_structure": "a calculated one from the Alexandria database"}, "ground_state": {"method": "r²SCAN+rVV10", "program": "our DFT code", "energy_above_hull_meV_per_atom": 103, "magnetic_order": "none"}, "run_times": {"this_property": ["Our DFT code, r²SCAN+rVV10 single point with Bader charges (20 atoms, 75 k-points): 52 s on 16 vCPUs (Intel Xeon)."]}}